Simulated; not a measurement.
{"formula": "Sr2Pt3AgBi4", "space_group": "P-4m2", "property": "orbital make-up of the electronic states", "method": {"name": "r²SCAN+rVV10, with Löwdin's projections of the states", "program": "our DFT code", "known_error": "In our tests on 61 crystals, our DFT code and VASP agreed within 0.05 eV on a centre and 1 point on a share nine times in ten, but another choice of orbitals often changes a share by 10 to 60% of itself, and typically moves a centre by 0.1 eV, or by 0.3 for an early metal's d and 0.7 for a metal's p."}, "notes": ["Our DFT code projects the states on free atoms' orbitals, made orthogonal by Löwdin's method, and our own script averages over energy, so counts and shares are approximate.", "A shell's centre is the mean energy of the middle 80% of its filled states, over all its element's atoms, and its marks are the means around their 10% and 90% points. Its count includes its share of the bonds, so a formally empty shell has one too.", "Energies are from the Fermi level, and states are counted down to −12 eV, or −17 for Bi 6s and Bi 6p. A shell may have gaps between its marks, so its centre is a mean and needn't be a level. Weight in a distant band can pull a mark far out, and the centre too.", "Densities of states are of both spins, and are converged to about 5%, except beside narrow peaks and in dips. Those at the Fermi level are averaged over about 0.1 eV, so beside a steep edge they take in its tail.", "The rest of the states lies in shells that aren't named, such as most elements' outer s, or in no orbital, as between the atoms. Most metals' empty p shells aren't projected on, so their neighbours' counts and shares take in part of that weight.", "The empty d shell of Sr is projected on for the shares, and not for the counts.", "The d shell of Sr is wide enough to take in part of the neighbours' states, so its weight at the Fermi level can be too high.", "These states are calculated without spin–orbit coupling, which would split Bi 6p and Pt 5d."], "values": {"filled_shells": {"Pt 5d": {"electrons_per_atom": 9.2, "centre_eV": -3.14, "lower_mark_eV": -4.7, "upper_mark_eV": -1.5}, "Ag 4d": {"electrons_per_atom": 9.8, "centre_eV": -5.16, "lower_mark_eV": -5.7, "upper_mark_eV": -3.9}, "Bi 6s": {"electrons_per_atom": 1.8, "centre_eV": -11.27, "lower_mark_eV": -12.6, "upper_mark_eV": -4.8}, "Bi 6p": {"electrons_per_atom": 3.6, "centre_eV": -3.37, "lower_mark_eV": -5.8, "upper_mark_eV": -0.6}}, "states_at_the_fermi_level_per_eV_per_atom": 0.33, "mean_states_per_eV_per_atom_in_ranges_from_the_fermi_level": {"−1.5 to 0 eV": 0.54, "−0.3 to 0 eV": 0.38, "0 to 0.3 eV": 0.34, "0 to 1.5 eV": 0.3}, "shares_at_the_fermi_level_percent": {"Bi 6p": 45, "Pt 5d": 23, "Sr 4d": 14, "Bi 6s": 5, "Ag 4d": 2, "the rest": 12}, "states_at_the_fermi_level_per_eV_per_atom_of_its_element": {"Sr 4d": 0.23, "Pt 5d": 0.25, "Ag 4d": 0.052, "Bi 6s": 0.045, "Bi 6p": 0.37}}, "structure": {"cell": {"a": 4.81, "c": 11.117}, "sites": [["Sr", "2g", 0, 0.5, 0.2392], ["Pt", "1a", 0, 0, 0], ["Pt", "2g", 0, 0.5, 0.625], ["Ag", "1b", 0.5, 0.5, 0], ["Bi", "1c", 0.5, 0.5, 0.5], ["Bi", "1d", 0, 0, 0.5], ["Bi", "2g", 0, 0.5, 0.8666]], "relaxed_in": "r²SCAN+rVV10", "starting_structure": "a calculated one from the Alexandria database"}, "ground_state": {"method": "r²SCAN+rVV10", "program": "our DFT code", "energy_above_hull_meV_per_atom": 52, "magnetic_order": "none"}, "notes_on_the_results": {"notes": ["Within 1.5 eV of the Fermi level the density of states, per eV and atom and averaged over about 0.1 eV, is highest (0.68) at −1.05 eV. Within 1.5 eV of the Fermi level it is lowest (0.19) at the upper end of that range."]}, "run_times": {"this_property": ["Our DFT code, r²SCAN+rVV10 single point with density of states, 2 runs (10 atoms, 256 k-points, 1,176-point k-mesh for the density of states): 46 to 50 s each on 16 vCPUs (AMD EPYC).", "Of these, the runs added for the analysis of the shells (methods run: r²SCAN+rVV10) used 13 vCPU-minutes.", "Of these, the runs added for the analysis of the Fermi level (methods run: r²SCAN+rVV10) used 12 vCPU-minutes.", "A calculation may also rest on runs that weren't added for it."]}}